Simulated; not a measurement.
{"formula": "Cu2CdGeTe2Se2", "space_group": "Fmm2", "property": "point defect", "of": {"defect": "interstitial H"}, "method": {"name": "HSE06 supercell at one k-point, with the atoms held where r²SCAN+rVV10 left them after a search in PBEsol, and corrected for its size", "program": "VASP 6.6.1, with our DFT code for the band gap and the permittivities, and pydefect 0.10.1 for the correction", "known_error": "Hydrogen's levels were 0.09 eV from measured ones on average in eight semiconductors; those tests had no host whose gap r²SCAN closes."}, "notes": ["Charges from +1 to −1 were calculated, in a supercell of 48 atoms whose images lie 11.0 Å apart. There, at one mean-value k-point, away from Γ, VASP relaxed twelve defect structures with PBEsol, and then, with r²SCAN+rVV10, the best at each charge that the defect held. A relaxation stops, often at its first step in the second functional, once it is predicted to gain under 4 meV more in the first or 8 meV in the second, and that gain is counted. One that runs out of steps may have up to 50 meV left. The size correction (after Kumagai and Oba) uses a static permittivity of 12.8 to 13.6 by axis, from our DFT code's perturbation theory with r²SCAN. That functional gives this crystal a direct gap of only 0.06 eV, so the permittivity is a rough one, from a coarse k-mesh that avoids the points of high symmetry.", "A shallow level's depth isn't the hybrid's own, since the model takes its mass and permittivity from the study in r²SCAN.", "The remaining notes are on the crystal's structure and ground state.", "r²SCAN+rVV10 puts Cu's and Ag's filled d levels too high, so such a compound's gap is typically 0.6 to 1.1 eV too narrow, and can close."], "caution": "Some of these results are doubtful; see the notes after them.", "values": {"host_band_gap_eV": 0.61, "stable_charges": [1, 0], "transition_levels": [{"charges": "+1/0", "above_valence_band_eV": 0.59, "below_conduction_band_eV": 0.02, "kind": "shallow donor"}]}, "structure": {"cell": {"a": 8.407, "b": 8.452, "c": 11.439}, "sites": [["Cu", "8b", 0.25, 0.25, 0], ["Cd", "4a", 0, 0, 0.2255], ["Ge", "4a", 0, 0, 0.732], ["Te", "8c", 0, 0.2381, 0.8752], ["Se", "8d", 0.2285, 0, 0.6016]], "relaxed_in": "r²SCAN+rVV10", "starting_structure": "a calculated one from the Open Quantum Materials Database"}, "ground_state": {"method": "r²SCAN+rVV10", "program": "our DFT code", "energy_above_hull_meV_per_atom": 30, "magnetic_order": "none"}, "notes_on_the_results": {"notes": ["VASP then ran HSE06 on four of the defect's structures and on the perfect cell, with the atoms held. Those are the states that were stable in r²SCAN or might become so, and the hybrid hasn't tested any other charge. The valence-band top is the perfect cell's highest level, moved by r²SCAN's step from its k-point to the true top, and the gap of 0.6 eV is HSE06's by our DFT code. Spin–orbit coupling is left out, and may narrow that gap by up to a few tenths of an eV.", "As the Fermi level rises through the gap, the defect's charge goes from +1 to 0. (+1/0) is shallow: no deeper state of its electron was found, and a hydrogen-like model with a calculated band mass of 0.22 free-electron masses binds it by roughly 0.017 eV. No negative state was found to be stable in the gap (though the crossing (+1/−1) lies only 0.18 eV inside the conduction band).", "Counting from the valence-band top, the study from r²SCAN+rVV10's energies, in the same gap, has (+1/0) shallow, about 0.017 eV from the conduction-band bottom by a hydrogen-like model.", "At a charge of +1, it has 1 Se at 1.56 Å and 1 Cu at 1.86 Å.", "Only its likeliest places were calculated, so a lower one may have been missed. With so narrow a gap in r²SCAN the bands are far from parabolic, so the band mass is rough, and so is a shallow level's depth. Only the nearest neighbours are listed, so longer bonds may be left out.", "In r²SCAN+rVV10 the crystal's bands meet or nearly do, so its step to the valence-band top is rough."]}, "run_times": {"this_property": ["Our DFT code, r²SCAN single point, 2 runs (8 atoms): 12 s (4×4×4 k-mesh) and 37 s (432 k-points) on 4 vCPUs (AMD EPYC).", "Our DFT code, r²SCAN single point with band energies (8 atoms, 245 k-points, bands at 183 k-points): 16 s on 16 vCPUs (AMD EPYC).", "Our DFT code, r²SCAN single point with band energies, 3 runs (8 atoms): from 17 s (5×5×5 k-mesh, bands at 4 k-points) to 25 s (245 k-points, bands at 4 k-points) on 4 vCPUs (AMD EPYC), summing to 64 s.", "Our DFT code, HSE06 single point with band energies, 2 runs (8 atoms, 75 k-points): 90 s (bands at 4 k-points) and 1.7 min (bands at 3 k-points) on 16 vCPUs (AMD EPYC).", "Our DFT code, HSE06 single point (8 atoms, 75 k-points): 66 s on 16 vCPUs (AMD EPYC).", "Our DFT code, r²SCAN DFPT permittivity and Born charges with their ground state (8 atoms, 45 k-points): 14 min on 4 vCPUs (AMD EPYC).", "Our DFT code, r²SCAN DFPT Γ-point phonons with their ground state (8 atoms, 45 k-points): 14 min on 16 vCPUs (AMD EPYC).", "pydefect, finite-size charge corrections, 14 runs: 2 to 3 s each on 4 vCPUs, summing to 37 s.", "Its runs, timed or not, include those on the perfect crystal, and the semilocal search for the defect's structures."]}}